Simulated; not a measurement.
{"formula": "Hf3O3N2", "space_group": "Cm", "property": "point defect", "of": {"defect": "interstitial Hf"}, "method": {"name": "HSE06 supercell at one k-point, with the atoms held where r²SCAN left them after a search in PBEsol, and corrected for its size", "program": "VASP 6.6.1, with our DFT code for the band gap and the permittivities, and pydefect 0.10.1 for the correction", "known_error": "This sort of defect wasn't checked systematically, but donors' levels deeper than 0.1 eV were 0.3 eV from measured ones on average, and anion vacancies' 0.5 eV."}, "notes": ["Charges from +4 to −4 were calculated, in a supercell of 80 atoms whose images lie 10.5 Å apart. There, at one mean-value k-point, away from Γ, VASP relaxed 22 defect structures with PBEsol, and then, with r²SCAN, the best at each charge that the defect held. A relaxation stops, often at its first step in the second functional, once it is predicted to gain under 4 meV more in the first or 8 meV in the second, and that gain is counted. One that runs out of steps may have up to 50 meV left. The size correction (after Kumagai and Oba) uses a static permittivity of 12 to 22 by axis.", "Where Hf has a partly filled d or f shell, its levels are less sure, since its structures and spins are r²SCAN's, and a hybrid too can misplace such a shell.", "Each charge's spin was chosen in PBEsol, at a k-point that splits degenerate levels, so a higher one may be the true one. Only its likeliest places were calculated, so a lower one may have been missed. Only the nearest neighbours are listed, so longer bonds may be left out.", "The remaining notes are on the crystal's structure and ground state.", "The gap in r²SCAN is typically 20 to 30% too narrow, by our tests."], "caution": "Some of these results are doubtful; see the notes after them.", "values": {"host_band_gap_eV": 4.43, "stable_charges": null, "transition_levels": [{"charges": "+4/+3", "above_valence_band_eV": 2.6, "below_conduction_band_eV": 1.82}, {"charges": "+3/+2", "above_valence_band_eV": 2.84, "below_conduction_band_eV": 1.58}, {"charges": "+2/-1", "above_valence_band_eV": null, "below_conduction_band_eV": null}, {"charges": "-1/-4", "above_valence_band_eV": null, "below_conduction_band_eV": null}]}, "structure": {"cell": {"a": 10.465, "b": 4.037, "c": 10.541, "beta": 90.37}, "sites": [["Hf", "2a", 0, 0, 0], ["Hf", "2a", 0.0023, 0, 0.378], ["Hf", "2a", 0.0527, 0, 0.6809], ["Hf", "2a", 0.6686, 0, 0.1891], ["Hf", "2a", 0.7135, 0, 0.5004], ["Hf", "2a", 0.7164, 0, 0.8716], ["O", "2a", 0.1076, 0, 0.1846], ["O", "2a", 0.1689, 0, 0.866], ["O", "2a", 0.8147, 0, 0.3211], ["O", "2a", 0.8191, 0, 0.0563], ["O", "2a", 0.9043, 0, 0.5531], ["O", "2a", 0.9083, 0, 0.8248], ["N", "2a", 0.1591, 0, 0.5114], ["N", "2a", 0.5565, 0, 0.3553], ["N", "2a", 0.5621, 0, 0.0102], ["N", "2a", 0.6225, 0, 0.6931]], "relaxed_in": "r²SCAN", "starting_structure": "a calculated one from the Alexandria database"}, "ground_state": {"method": "r²SCAN", "program": "our DFT code", "energy_above_hull_meV_per_atom": 20, "magnetic_order": "none"}, "notes_on_the_results": {"notes": ["VASP then ran HSE06 on nine of the defect's structures and on the perfect cell, with the atoms held. Those are the states that were stable in r²SCAN or might become so, and the hybrid hasn't tested any other charge. The valence-band top is the perfect cell's highest level, moved by r²SCAN's step from its k-point to the true top, and the gap of 4.4 eV is HSE06's by our DFT code. These values leave out spin–orbit coupling, which narrows the ground state's gap by 0.03 eV.", "The study in r²SCAN has these doubts. The closed shell at a charge of 0 came out unstable beside a stable open one, from whose structure it wasn't started. So a lower form or spin of it may have been missed, and its energy and levels aren't settled. The closed shell at a charge of −2 came out unstable beside a stable open one, from whose structure it wasn't started. So a lower form or spin of it may have been missed, and its energy and levels aren't settled. The hybrid ran only on its structures, so a level beside a charge of 0 and −2 isn't settled here either.", "As the Fermi level rises through the gap, the defect's charge seems to go from +4 to +3, then +2, then −1, then −4. (+4/+3) lies 2.60 eV above the valence-band top and 1.82 eV below the conduction-band bottom. (+3/+2) lies 2.84 eV above the valence-band top and 1.58 eV below the conduction-band bottom. (+2/−1) isn't settled, and came out 3.30 eV above the valence-band top and 1.12 eV below the conduction-band bottom. It takes more than one electron at once (negative U), and there the charge +1 lies 0.10 eV higher and 0 lies 0.34 eV higher. (−1/−4) isn't settled, and came out 4.09 eV above the valence-band top and 0.34 eV below the conduction-band bottom. It takes more than one electron at once (negative U), and there the charge −2 lies 0.12 eV higher and −3 lies 0.12 eV higher.", "Counting from the valence-band top, the study from r²SCAN's energies, in the same gap, has (+4/+3) at 2.59 eV; (+3/+2) at 2.93 eV; (+2/−1) at 3.13 eV; (−1/−4) at 4.00 eV. Not all of that study's levels are settled.", "At a charge of +4, it has 5 O at 2.11 to 2.31 Å and 1 N at 2.18 Å. At a charge of +3, with one unpaired electron and 62% of the atoms' spin on one Hf, it has 5 O at 2.20 to 2.38 Å and 2 N at 2.47 Å. At a charge of +2, it has 4 O at 2.17 to 2.23 Å and 2 N at 2.20 Å. At a charge of −1, with one unpaired electron and 63% of the atoms' spin on five Hf, it has 4 O at 2.29 Å and 2 N at 2.44 to 2.55 Å. At a charge of −4, it has 3 O at 2.31 to 2.63 Å and 2 N at 2.36 Å, and 2 O atoms have moved 0.6 to 0.8 Å away from it.", "The charge +3 is stable by only 0.12 eV, which is within this method's error, so it may not be stable at all. HSE06 often makes so wide a gap too narrow, by a few tenths of an eV or, in the widest, by over 2 eV, so levels may lie further from one edge or both than is given, and one just inside the true gap may be missed.", "The remaining notes are on the crystal's structure and ground state.", "The crystal lies 20 meV per atom above another structure of this formula, one from our own calculations in space group Cmc2_1."]}, "run_times": {"this_property": ["Our DFT code, r²SCAN single point (16 atoms, 48 k-points): 20 s on 4 vCPUs (AMD EPYC).", "Our DFT code, HSE06 single point with band energies (16 atoms, 24 k-points, bands at 3 k-points): 87 s on 16 vCPUs (AMD EPYC).", "Our DFT code, r²SCAN single point with band energies (16 atoms, 98 k-points, bands at 4 k-points): 25 s on 4 vCPUs (AMD EPYC).", "Our DFT code, r²SCAN DFPT Γ-point phonons, permittivity and Born charges with their ground state (16 atoms, 48 k-points, further k-points of its own for the field's response): 89 s on 16 vCPUs (AMD EPYC).", "pydefect, finite-size charge corrections, 36 runs: 2 to 3 s each on 4 vCPUs, summing to 88 s.", "Its runs, timed or not, include those on the perfect crystal, and the semilocal search for the defect's structures."]}}